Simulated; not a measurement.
{"step": "Si2H6* + I* → SiH3SiH2* + HI*", "face": "TaSi₂(10-12)", "about": "Part of a network of reactions for the thermal atomic layer deposition of TaSi2 on itself. The slab was cut from the crystal at rev-vdW-DF2's lattice (a = 4.800, c = 6.586 Å), and is 7.6 Å thick, with its lowest 52% of atoms held and Si outermost. In rev-vdW-DF2 it had the lowest surface energy of 24 endings of 6 low-index faces that aren't polar, each in its smallest cell, at chemical potentials midway between those of the film's equilibria with its two neighbouring solids. In rev-vdW-DF2's tests of this slab with Cl, CO and an adatom, a finer k-mesh than the energies' moved an energy of adsorption by up to 0.009 eV (0.6%), a wider cell (where the site was the same) by 0.01 eV (0.7%), and more held layers by 0.06 eV (3.8%), where the percentages are of those energies' mean size.", "method": "Plane-wave PAW DFT in our DFT code. rev-vdW-DF2 made the structures and vibrations, from starts that learned potentials proposed, and r²SCAN+rVV10, optB88-vdW and RPBE are single points on those structures. optB88-vdW is close kin to rev-vdW-DF2, so their agreement shows little, and RPBE has no dispersion, so it binds large fragments too weakly. A star marks what is adsorbed. Each fragment is alone in its cell on a clean face, where a film that grows is crowded and rough. Energies are electronic, with no zero-point energy unless they say so. The slab is Ta27Si60, with its lowest 45 atoms held, in a cell of 1.53 nm² by 25 Å, with a dipole correction. Its k-mesh is 2×2 shifted for structures and 3×3 shifted for energies, which are extrapolated from a Gaussian smearing of 0.2 eV. Each energy had a search for lower electronic states. rev-vdW-DF2's also tested for a magnet, and the other methods have spin only where it found one. Wavenumbers are with the slab held still, so by the reduced mass the stretch of a bond to one of its atoms is too low, by up to about half where that atom is much the lighter. Reactants and products are each at their lowest found, and apart, from runs that aren't among those timed here. For a metal complex that any cycle doses, a whole silane, H2, O2, O3 and N2O, that is only among the forms in which it lands from the gas. Atoms count as bonded within 1.22 times the sum of their covalent radii plus 0.1 Å, and hollows of different stacking aren't told apart.", "search": "The learned potential PET-MAD began 36 scans and 80 guesses with the bonds half made, and refined the lowest, which it also tried at 24 other places. Another learned potential climbed from 32 copies of the lowest tops. DFT tried 3 of the lowest paths, and a lower one may exist. Moves between sites and conformers are taken to be faster than the step. One calculator jumped between all these structures, which is the likely cause of any warning on its trajectory's energy.", "known_errors": ["Against 15 barriers of small molecules on Ru, Rh, Ir and NiAl, derived from measurements (three are those of functionals that match molecular beams, one of them RPBE), the mean absolute error was 0.41 eV (46% of the mean size) in rev-vdW-DF2, 0.50 (55%) in r²SCAN+rVV10, 0.35 (39%) in optB88-vdW and 0.16 (18%) in RPBE. On average rev-vdW-DF2 put the 7 from the gas 0.56 eV (77%) too low, the 5 splittings on the surface 0.29 eV (31%) too low and the 3 recombinations 0.28 eV (22%) too high. In rev-vdW-DF2, 29 differences between them of over 0.2 eV (0.87 on average) were 58% off, and 86% had the right sign. So rev-vdW-DF2 missed our pass mark (0.2 eV and 25%, with differences under 50% off and 85% right in sign). RPBE met it. Trends between faces are barely tested. No measured case had a halogen, a precursor or a large ligand, or was on Mo or a silicide.", "A random 162 steps were searched again on PET-MAD alone, about three times as hard and from another seed. In rev-vdW-DF2 its top was over 0.1 eV lower (about 14% of a typical barrier) in 24, and that much higher in 11. Only 10 of the lower ones were converged saddles that lead to the products, and those were at most 0.5 eV lower.", "As a test of the program alone, VASP made r²SCAN+rVV10 single points on the same structures for 1099 steps of smaller fragments without spin. Its barriers differed from our DFT code's by a mean 0.004 eV (0.6% of their mean size), and by at most 0.03."], "outcome": "The top is a saddle that was converged on DFT's forces, with a negative curvature along its mode. DFT relaxations from its two sides gave the structures before and after it. Those could stop at 0.05 eV/Å, so either may be a shelf and no true minimum.", "top_above_the_reactants_eV": {"rev-vdW-DF2": 1.32, "r²SCAN+rVV10": 1.5, "optB88-vdW": 1.28, "RPBE": 1.07, "range": "0.43 eV, 33% of their mean size (0.22 eV without RPBE)"}, "rates": {"about": "By transition-state theory, at kT/h over the highest in free energy of the top and the two sides, with no tunnelling, diffusion or count of equivalent paths. Where two fragments meet, a constant is per site, and is to be multiplied by both coverages. The adsorbate's atoms vibrate harmonically on a rigid slab, with imaginary modes and those under 50 cm⁻¹ raised to that, which understates the entropy of what is loosely bound.", "°C": [200, 300, 400], "forward": {"rev-vdW-DF2_zero_point_change_to_the_top_eV": -0.11, "rev-vdW-DF2_prefactor_over_the_top_at_300_°C_per_s": "1.9e+13", "log10_rate_constant_per_s": {"rev-vdW-DF2": [0.3, 2.6, 4.3], "r²SCAN+rVV10": [-1.7, 1.0, 2.9], "optB88-vdW": [0.7, 3.0, 4.6], "RPBE": [2.9, 4.8, 6.1], "range": [4.6, 3.8, 3.2], "range_without_RPBE": [2.4, 2.0, 1.7]}}, "backward": {"rev-vdW-DF2_zero_point_change_to_the_top_eV": 0.04, "rev-vdW-DF2_prefactor_over_the_top_at_300_°C_per_s": "5.6e+12", "log10_rate_constant_per_s": {"rev-vdW-DF2": [11.2, 11.5, 11.7], "r²SCAN+rVV10": [10.1, 10.6, 10.9], "optB88-vdW": [12.8, 12.8, 12.8], "RPBE": [10.5, 10.9, 11.2], "range": [2.7, 2.2, 1.9], "range_without_RPBE": [2.7, 2.2, 1.9]}}}, "in_rev-vdW-DF2": {"apart": {"Si2H6*": "Si to 1 Si and 2 Ta; H to 1 Ta; Si to 1 Si and 1 Ta; H to 1 Si", "I*": "I to 1 Si and 2 Ta", "HI*": "no bond to the slab", "SiH3SiH2*": "Si to 2 Si and 1 Ta; H to 1 Ta (×3); Si to 2 Si and 2 Ta"}, "along_the_path": {"before": {"eV_against_the_top_on_the_structures_mesh": -0.92, "parting_Si1–H3_Å": 1.76, "forming_H3–I9_Å": 3.69, "bonded": "Si to 1 Si and 1 Ta; H to 1 Si; Si to 1 Si and 2 Ta; H to 1 Ta; I to 1 Si"}, "top": {"eV_against_the_top_on_the_structures_mesh": 0.0, "parting_Si1–H3_Å": 2.75, "forming_H3–I9_Å": 1.86, "bonded": "Si to 1 Si and 1 Ta; Si to 1 Si and 2 Ta; H to 1 Ta; I to 1 Si"}, "after": {"eV_against_the_top_on_the_structures_mesh": -0.06, "parting_Si1–H3_Å": 3.0, "forming_H3–I9_Å": 1.67, "bonded": "Si to 1 Si and 1 Ta; Si to 1 Si and 2 Ta; H to 1 Ta"}}, "at_the_top": {"bonds_to_the_slab_Å": {"Si1–Si(s)": [2.35], "Si1–Ta(s)": [2.62], "Si5–Ta(s)": [2.66, 2.77], "Si5–Si(s)": [2.79], "H7–Ta(s)": [1.92], "I9–Si(s)": [3.13]}, "own_bonds_Å": {"Si1–H2": 1.5, "Si1–H4": 1.5, "Si1–Si5": 2.91, "Si5–H6": 1.51, "Si5–H7": 1.66, "Si5–H8": 1.51, "H3–I9": 1.86}, "bader_charge_e": -0.54, "bader_charges_e": {"Si1": 1.28, "H2": -0.63, "H3": -0.05, "H4": -0.63, "Si5": 1.51, "H6": -0.64, "H7": -0.6, "H8": -0.64, "I9": -0.15}, "work_function_eV": {"clean": 4.94, "with_it": 4.93}, "d_band_centre_of_the_bonded_atoms_when_clean_eV": 0.62, "largest_move_of_a_slab_atom_Å": 0.25, "wavenumbers_cm-1": "230i 22 41 81 127 145 187 269 287 335 453 457 485 488 539 555 646 677 684 898 917 1262 1406 2034 2047 2110 2125"}}, "notes": ["In optB88-vdW the top lies below the reactants or the products, so the barrier is only the rise to the higher of those."], "notes_on_the_results": {"doubts": ["I* moves an atom of the slab by 1.39 Å, so it doesn't simply lie on the face as that was cut."]}, "run_times": ["a search for a fragment's poses with the learned potential PET-MAD (95 atoms): 487 s on 16 vCPUs (AMD EPYC).", "a search for a step's saddles with the learned potential PET-MAD (96 atoms): 4,405 s on 16 vCPUs (AMD EPYC).", "rev-vdW-DF2 search for a saddle and its ends in our DFT code, with the learned potential PET-MAD choosing the steps, 2 runs (96 atoms): 913 to 5,647 s each on 16 vCPUs (AMD EPYC).", "rev-vdW-DF2 relaxation of a slab in our DFT code (87 atoms): 36 s on 16 vCPUs (AMD EPYC).", "rev-vdW-DF2 single point on a slab in our DFT code, with a search for lower electronic states, 3 runs (87 to 96 atoms): 24 to 328 s each on 16 vCPUs (AMD EPYC).", "r²SCAN+rVV10 single point on a slab in our DFT code, with a search for lower electronic states, 2 runs (87 to 96 atoms): 135 to 193 s each on 16 vCPUs (AMD EPYC).", "optB88-vdW single point on a slab in our DFT code, with a search for lower electronic states, 2 runs (87 to 96 atoms): 43 to 76 s each on 16 vCPUs (AMD EPYC).", "RPBE single point on a slab in our DFT code, with a search for lower electronic states, 2 runs (87 to 96 atoms): 42 to 48 s each on 16 vCPUs (AMD EPYC).", "searches for saddles and their ends with a learned potential, and not DFT (96 atoms): 29 s on one shared H100.", "rev-vdW-DF2 force constants of an adsorbate by finite differences in our DFT code, 2 runs (96 atoms): 589 to 643 s each on 16 vCPUs (AMD EPYC)."]}